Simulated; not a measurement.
{"formula": "YCuZnAs2", "space_group": "P3m1", "property": "refractive index and optical absorption", "method": {"name": "r²SCAN by independent particles, moved to HSE06's gap, without excitons, local fields, phonons or spin–orbit coupling", "program": "dft", "known_error": "In our tests on 54 crystals with direct gaps over 1.2 eV, it missed the refractive index measured below the gap by 3% on average, while Abbe numbers were about a quarter too high, and absorption near the edge was often only half the measured."}, "notes": ["The onsets share the error of HSE06's gap. In our tests on 80 compounds of Cu or Ag, HSE06 missed the measured gap by 0.35 eV on average, and was usually too narrow."], "caution": "Some of these results are doubtful; see the notes after them.", "values": {"refractive_index_at_long_wavelengths": 3.88, "electronic_permittivity": 15.0, "refractive_index_at_589_nm": 4.8, "refractive_index_at_589_nm_by_polarisation": {"across c": 4.9, "along c": 4.61}, "birefringence_at_long_wavelengths": 0.106, "birefringence_at_589_nm": 0.291, "abbe_number": null, "onset_of_direct_absorption_at_1_per_μm_eV": 1.32, "onset_above_band_gap_eV": 0.86, "onset_of_direct_absorption_at_10_per_μm_eV": 1.8, "direct_absorption_at_589_nm_per_μm": 46, "efficiency_of_an_ideal_solar_cell_0.5_μm_thick_by_direct_absorption_percent": 6.6}, "structure": {"cell": {"a": 4.092, "c": 6.717}, "sites": [["Y", "1a", 0, 0, 0], ["Cu", "1b", "1/3", "2/3", 0.3427], ["Zn", "1c", "2/3", "1/3", 0.6059], ["As", "1b", "1/3", "2/3", 0.731], ["As", "1c", "2/3", "1/3", 0.2377]], "relaxed_in": "r²SCAN", "starting_structure": "a calculated one from the Materials Project"}, "ground_state": {"method": "r²SCAN", "program": "dft", "energy_above_hull_meV_per_atom": 9, "magnetic_order": "none"}, "notes_on_the_results": {"notes": ["Every transition is moved up by 0.40 eV, which makes the least direct gap 1.18 eV, as in HSE06. The band gap in HSE06 is 0.46 eV, and without phonons nothing is absorbed between the two.", "The transition across r²SCAN's least direct gap, at Γ, is weak: its Kane energy 2|p|²/m is 0.63 eV, as a mean over polarisations (0.95 across c and 0.00 along c). That is summed over the 2 transitions within about 0.03 eV of the lowest. The first transition at that point whose mean Kane energy is 1 eV or more lies 0.29 eV higher.", "The polarisations' onsets lie close together: their spread, from where one reaches 1 per μm to where all do, is 0.02 eV.", "Up to 8 eV, the mean ε₂, smoothed, has peaks of 20 at 2.1 eV and 17 at 3.5 eV.", "Light of 589 nm lies above the direct gap, so the index there is the real part of a complex one, which we haven't tested and which can change fast with the wavelength. The mean index doesn't rise from 656 nm to 486, where it is 5.67 and 3.57, so it has no Abbe number.", "Sunlight (AM1.5G) offers 66.8 mA/cm² above the band gap of 0.46 eV, of which a film 500 nm thick on a mirror, with no reflection at its front, absorbs 36.7 by direct transitions. With only the radiative loss of a perfect absorber with that gap, a film's efficiency would be 6.6%. With so indirect a gap a real film also absorbs with a phonon's help, as silicon does, and could be far more efficient.", "Spin–orbit coupling, which is left out, narrows the band gap by 0.07 eV, and may move the onsets by as much.", "The remaining notes are on the crystal's structure and ground state.", "In r²SCAN, a gap as narrow as this crystal's is often half the real one, or less."]}, "run_times": {"this_property": ["HSE06 single point with band energies (5 atoms, 196 k-points, bands at 5 k-points): 29 s on 16 vCPUs (AMD EPYC).", "r²SCAN single point with independent-particle optics, 2 runs (5 atoms, 450 k-points): 17 s (1 k-point for the optics, 13 empty bands) and 8.6 min (25 empty bands) on 4 vCPUs (AMD EPYC).", "Together these used 43 vCPU-minutes."]}}